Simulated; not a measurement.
{"formula": "BaSn2BrF5", "space_group": "P4/nmm", "property": "band gap", "method": {"name": "HSE06, without phonons or spin–orbit coupling, but for the values that name the coupling", "program": "dft", "known_error": "In our tests on 31 oxides and halides of Zn, Cd, Ga, In, Ge, Sn or Sb, HSE06's gap was nearly always narrower than the measured one, by 0.55 eV on average."}, "notes": ["The change that spin–orbit coupling makes to the gap is from HSE06 made self-consistent with it."], "values": {"band_gap_eV": 3.47, "gap_type": "indirect", "valence_top_at": "A", "conduction_bottom_at": "Γ", "least_direct_gap_eV": 3.81, "least_direct_gap_at": "Γ", "band_gap_with_spin_orbit_eV": 3.42, "least_direct_gap_with_spin_orbit_eV": 3.76}, "structure": {"origin_choice": 2, "cell": {"a": 5.865, "c": 9.553}, "sites": [["Ba", "2a", 0.75, 0.25, 0], ["Sn", "2c", 0.25, 0.25, 0.2747], ["Sn", "2c", 0.25, 0.25, 0.6751], ["Br", "2b", 0.75, 0.25, 0.5], ["F", "2c", 0.25, 0.25, 0.0464], ["F", "8j", 0.0169, 0.0169, 0.8098]], "relaxed_in": "r²SCAN", "starting_structure": "a calculated one from the Open Quantum Materials Database"}, "ground_state": {"method": "r²SCAN", "program": "dft", "energy_above_hull_meV_per_atom": 0, "band_gap_eV": 2.96, "band_gap_with_spin_orbit_eV": 2.91, "magnetic_order": "none"}, "run_times": {"this_property": ["HSE06 single point with band energies, 2 runs (18 atoms): 9 s (18 k-points, bands at 1 k-point) and 14 s (32 k-points, bands at 2 k-points) on 16 vCPUs (AMD EPYC).", "HSE06+SOC single point with band energies (18 atoms, 18 k-points, bands at 1 k-point): 87 s on 32 vCPUs (Intel Xeon).", "Together these used 53 vCPU-minutes."]}}